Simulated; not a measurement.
{"formula": "CaAcRhZn", "space_group": "Amm2", "property": "electric field gradients and quadrupole couplings", "method": {"name": "r²SCAN", "program": "dft", "known_error": "In our tests on 74 crystals, 83 quadrupole couplings of various elements lay typically 10% from the measured ones, and within 25% four times in five, though small ones can be far off."}, "notes": ["The gradients are for atoms at rest. Vzz is the tensor's principal value of largest size. A coupling is the size of eQVzz/h, for the isotope's tabulated quadrupole moment Q (Stone, IAEA, INDC(NDS)-0833, 2021).", "We haven't compared a gradient at Ac with measurement, so the known error doesn't cover it.", "The values leave out spin–orbit coupling."], "caution": "Some of these results are doubtful; see the notes after them.", "values": {"sites": {"Ca": {"Vzz_1e21_V_per_m2": -0.38, "asymmetry": 0.13, "isotope": "43Ca", "quadrupole_coupling_size_MHz": 0.379, "highest_NQR_line_MHz": 0.081}, "Ac": {"Vzz_1e21_V_per_m2": 10.4, "asymmetry": 0.65}, "Rh": {"Vzz_1e21_V_per_m2": 6.11, "asymmetry": 0.8}, "Zn": {"Vzz_1e21_V_per_m2": -3.87, "asymmetry": 0.93, "Vzz_axis": "along a", "isotope": "67Zn", "quadrupole_coupling_size_MHz": 11.4, "highest_NQR_line_MHz": 3.05}}}, "structure": {"cell": {"a": 4.2, "b": 4.249, "c": 11.689}, "sites": [["Ca", "2a", 0, 0, 0], ["Ac", "2b", 0.5, 0, 0.2758], ["Rh", "2a", 0, 0, 0.7072], ["Zn", "2b", 0.5, 0, 0.5722]], "relaxed_in": "r²SCAN", "starting_structure": "a calculated one from the Alexandria database"}, "ground_state": {"method": "r²SCAN", "program": "dft", "energy_above_hull_meV_per_atom": 0, "magnetic_order": "none"}, "notes_on_the_results": {"notes": ["At Ca, Ac and Rh, a coarser mesh of k-points may change the gradient by up to a quarter, or by 0.04 × 10²¹ V/m² where it is small.", "Where the asymmetry is near 1, Vzz's sign and axis say little."]}, "run_times": {"this_property": ["r²SCAN single point with electric field gradients, 2 runs (4 atoms): 29 s (3,822 k-points) and 99 s (10,164 k-points) on 16 vCPUs (Intel Xeon)."]}}